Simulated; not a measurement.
{"step": "CH3CHCH* → CH3CCH* + H*", "face": "TaSi₂(10-12)", "about": "Part of a network of reactions for the thermal atomic layer deposition of TaSi2 on itself. The slab was cut from the crystal at rev-vdW-DF2's lattice (a = 4.800, c = 6.586 Å), and is 7.6 Å thick, with its lowest 52% of atoms held and Si outermost. In rev-vdW-DF2 it had the lowest surface energy of 24 endings of 6 low-index faces that aren't polar, each in its smallest cell, at chemical potentials midway between those of the film's equilibria with its two neighbouring solids. In rev-vdW-DF2's tests of this slab with Cl, CO and an adatom, a finer k-mesh than the energies' moved an energy of adsorption by up to 0.009 eV (0.6%), a wider cell (where the site was the same) by 0.01 eV (0.7%), and more held layers by 0.06 eV (3.8%), where the percentages are of those energies' mean size.", "method": "Plane-wave PAW DFT in our DFT code. rev-vdW-DF2 made the structures and vibrations, from starts that learned potentials proposed, and r²SCAN+rVV10, optB88-vdW and RPBE are single points on those structures. optB88-vdW is close kin to rev-vdW-DF2, so their agreement shows little, and RPBE has no dispersion, so it binds large fragments too weakly. A star marks what is adsorbed. Each fragment is alone in its cell on a clean face, where a film that grows is crowded and rough. Energies are electronic, with no zero-point energy unless they say so. The slab is Ta27Si60, with its lowest 45 atoms held, in a cell of 1.53 nm² by 25 Å, with a dipole correction. Its k-mesh is 2×2 shifted for structures and 3×3 shifted for energies, which are extrapolated from a Gaussian smearing of 0.2 eV. Each energy had a search for lower electronic states. rev-vdW-DF2's also tested for a magnet, and the other methods have spin only where it found one. Wavenumbers are with the slab held still, so by the reduced mass the stretch of a bond to one of its atoms is too low, by up to about half where that atom is much the lighter. Reactants and products are each at their lowest found, and apart, from runs that aren't among those timed here. Atoms count as bonded within 1.22 times the sum of their covalent radii plus 0.1 Å, and hollows of different stacking aren't told apart.", "search": "The learned potential PET-MAD began 18 scans and 40 guesses with the bonds half made, and refined the lowest, which it also tried at 24 other places. Another learned potential climbed from 32 copies of the lowest tops. DFT tried 4 of the lowest paths, and a lower one may exist. Moves between sites and conformers are taken to be faster than the step. One calculator jumped between all these structures, which is the likely cause of any warning on its trajectory's energy.", "known_errors": ["Against 15 barriers of small molecules on Ru, Rh, Ir and NiAl, derived from measurements (three are those of functionals that match molecular beams, one of them RPBE), the mean absolute error was 0.41 eV (46% of the mean size) in rev-vdW-DF2, 0.50 (55%) in r²SCAN+rVV10, 0.35 (39%) in optB88-vdW and 0.16 (18%) in RPBE. On average rev-vdW-DF2 put the 7 from the gas 0.56 eV (77%) too low, the 5 splittings on the surface 0.29 eV (31%) too low and the 3 recombinations 0.28 eV (22%) too high. In rev-vdW-DF2, 29 differences between them of over 0.2 eV (0.87 on average) were 58% off, and 86% had the right sign. So rev-vdW-DF2 missed our pass mark (0.2 eV and 25%, with differences under 50% off and 85% right in sign). RPBE met it. Trends between faces are barely tested. No measured case had a halogen, a precursor or a large ligand, or was on Mo or a silicide.", "A random 162 steps were searched again on PET-MAD alone, about three times as hard and from another seed. In rev-vdW-DF2 its top was over 0.1 eV lower (about 14% of a typical barrier) in 24, and that much higher in 11. Only 10 of the lower ones were converged saddles that lead to the products, and those were at most 0.5 eV lower.", "As a test of the program alone, VASP made r²SCAN+rVV10 single points on the same structures for 1099 steps of smaller fragments without spin. Its barriers differed from our DFT code's by a mean 0.004 eV (0.6% of their mean size), and by at most 0.03."], "outcome": "The top is a saddle that was converged on DFT's forces, with a negative curvature along its mode. DFT relaxations from its two sides gave the structures before and after it. Those could stop at 0.05 eV/Å, so either may be a shelf and no true minimum.", "top_above_the_reactants_eV": {"rev-vdW-DF2": 0.65, "r²SCAN+rVV10": 0.73, "optB88-vdW": 0.72, "RPBE": 0.85, "range": "0.20 eV, 27% of their mean size (0.08 eV without RPBE)"}, "reaction_energy_eV": {"rev-vdW-DF2": -0.05, "r²SCAN+rVV10": -0.12, "optB88-vdW": -0.02, "RPBE": 0.1, "range": "0.22 eV, of values near zero (0.10 eV without RPBE)", "signs": "differ, but only by RPBE's"}, "rates": {"about": "By transition-state theory, at kT/h over the highest in free energy of the top and the two sides, with no tunnelling, diffusion or count of equivalent paths. Where two fragments meet, a constant is per site, and is to be multiplied by both coverages. The adsorbate's atoms vibrate harmonically on a rigid slab, with imaginary modes and those under 50 cm⁻¹ raised to that, which understates the entropy of what is loosely bound.", "°C": [200, 300, 400], "forward": {"rev-vdW-DF2_zero_point_change_to_the_top_eV": -0.15, "rev-vdW-DF2_prefactor_over_the_top_at_300_°C_per_s": "1.1e+12", "log10_rate_constant_per_s": {"rev-vdW-DF2": [6.7, 7.6, 8.3], "r²SCAN+rVV10": [5.8, 6.9, 7.7], "optB88-vdW": [5.9, 7.0, 7.8], "RPBE": [4.5, 5.9, 6.8], "range": [2.2, 1.7, 1.5], "range_without_RPBE": [0.9, 0.7, 0.6]}}, "backward": {"rev-vdW-DF2_zero_point_change_to_the_top_eV": -0.02, "rev-vdW-DF2_prefactor_over_the_top_at_300_°C_per_s": "4.4e+12", "log10_rate_constant_per_s": {"rev-vdW-DF2": [5.4, 6.7, 7.6], "r²SCAN+rVV10": [3.8, 5.4, 6.5], "optB88-vdW": [4.9, 6.3, 7.3], "RPBE": [4.9, 6.3, 7.2], "range": [1.6, 1.3, 1.1], "range_without_RPBE": [1.6, 1.3, 1.1]}}}, "in_rev-vdW-DF2": {"apart": {"CH3CHCH*": "C to 1 Si and 1 Ta; C to 1 Ta", "CH3CCH*": "C to 1 Si and 1 Ta (×2)", "H*": "H to 1 Si and 1 Ta"}, "along_the_path": {"before": {"eV_against_the_top_on_the_structures_mesh": -0.02, "parting_C3–H4_Å": 1.25, "bonded": "C to 1 Si and 1 Ta (×2); H to 1 Ta"}, "top": {"eV_against_the_top_on_the_structures_mesh": 0.0, "parting_C3–H4_Å": 1.43, "bonded": "C to 1 Si and 1 Ta (×2); H to 1 Ta"}, "after": {"eV_against_the_top_on_the_structures_mesh": -0.43, "parting_C3–H4_Å": 2.28, "bonded": "C to 1 Si and 1 Ta (×2); H to 2 Ta"}}, "at_the_top": {"bonds_to_the_slab_Å": {"C1–Si(s)": [1.87], "C1–Ta(s)": [2.32], "C3–Si(s)": [1.92], "C3–Ta(s)": [2.41], "H4–Ta(s)": [1.89]}, "own_bonds_Å": {"C1–H2": 1.1, "C1–C3": 1.45, "C3–C5": 1.52, "C5–H6": 1.1, "C5–H7": 1.1, "C5–H8": 1.1}, "bader_charge_e": -1.72, "bader_charges_e": {"C1": -0.94, "H2": 0.04, "C3": -0.74, "H4": -0.16, "C5": 0.04, "H6": 0.0, "H7": 0.01, "H8": 0.02}, "work_function_eV": {"clean": 4.94, "with_it": 4.64}, "d_band_centre_of_the_bonded_atoms_when_clean_eV": 0.61, "largest_move_of_a_slab_atom_Å": 0.21, "wavenumbers_cm-1": "616i 160 202 213 291 368 399 492 657 724 870 942 1014 1032 1166 1209 1348 1422 1427 1578 2919 2985 3002 3007", "structure_Å": "C1 0.00 0.00 1.00; H2 -0.34 -0.66 1.81; C3 -0.69 1.27 0.87; H4 -1.83 1.12 0.02; C5 -1.52 1.73 2.06; H6 -2.19 2.57 1.80; H7 -2.14 0.90 2.43; H8 -0.84 2.06 2.86; Ta(s) -0.89 -0.05 -1.14; Si(s) 1.51 -0.59 0.08; Si(s) 0.14 2.52 -0.33"}}, "run_times": ["a search for a fragment's poses with the learned potential PET-MAD (95 atoms): 444 s on 16 vCPUs (AMD EPYC).", "a search for a step's saddles with the learned potential PET-MAD (95 atoms): 907 s on 16 vCPUs (AMD EPYC).", "rev-vdW-DF2 search for a saddle and its ends in our DFT code, with the learned potential PET-MAD choosing the steps, 2 runs (95 atoms): 401 to 2,832 s each on 16 vCPUs (AMD EPYC, Intel Xeon).", "rev-vdW-DF2 relaxation of a slab in our DFT code (87 atoms): 36 s on 16 vCPUs (AMD EPYC).", "rev-vdW-DF2 single point on a slab in our DFT code, with a search for lower electronic states, 3 runs (87 to 95 atoms): 24 to 429 s each on 16 vCPUs (AMD EPYC, Intel Xeon).", "r²SCAN+rVV10 single point on a slab in our DFT code, with a search for lower electronic states, 2 runs (87 to 95 atoms): 135 to 208 s each on 16 vCPUs (AMD EPYC).", "optB88-vdW single point on a slab in our DFT code, with a search for lower electronic states, 2 runs (87 to 95 atoms): 43 to 120 s each on 16 vCPUs (AMD EPYC).", "RPBE single point on a slab in our DFT code, with a search for lower electronic states, 2 runs (87 to 95 atoms): 48 to 135 s each on 16 vCPUs (AMD EPYC, Intel Xeon).", "searches for saddles and their ends with a learned potential, and not DFT (95 atoms): 26 s on one shared H100.", "rev-vdW-DF2 force constants of an adsorbate by finite differences in our DFT code, 2 runs (95 atoms): 543 to 1,078 s each on 16 vCPUs (AMD EPYC)."]}